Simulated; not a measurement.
{"formula": "Bi(HF)(BF4)2F", "space_group": "P2_1/m", "property": "refractive index and optical absorption", "method": {"name": "r²SCAN with spin–orbit coupling, by independent particles, with the shift that would give HSE06's gap without the coupling, and without excitons, local fields or phonons", "program": "dft", "known_error": "In our tests it missed 15 measured gaps of compounds of Tl, Pb or Bi by 0.4 eV on average, mostly too low, and eight refractive indices were 4% too high."}, "notes": ["Each transition is smeared by 0.1 eV, which limits how well an onset is placed.", "Local fields would lower the index and the absorption most for light polarised perpendicular to its layers. In our tests on four layered semiconductors, that index less the one within the layers was 0.2 to 0.6 too high, so a large birefringence may be half the real one, and a small one many times too small or of the wrong sign.", "The remaining notes are on the crystal's structure and ground state.", "Without spin–orbit coupling, the gap in r²SCAN+rVV10 of a compound of Pb, Bi or Po can be far wider than the real one, as it is in PbTe and Bi₂Te₃.", "With spin–orbit coupling a gap in r²SCAN+rVV10 is usually too narrow, so it needn't be nearer the real one than the gap without."], "values": {"refractive_index_at_long_wavelengths": 1.51, "electronic_permittivity": 2.29, "refractive_index_at_589_nm": 1.53, "refractive_index_at_589_nm_by_polarisation": {"at 12° from a": 1.52, "along b": 1.53, "at 34° from c": 1.53}, "birefringence_at_long_wavelengths": 0.012, "birefringence_at_589_nm": 0.013, "abbe_number": 51, "onset_of_direct_absorption_at_1_per_μm_eV": 5.95, "onset_above_band_gap_eV": 0.02, "onset_of_direct_absorption_at_10_per_μm_eV": 5.96, "direct_absorption_at_589_nm_per_μm": 0, "efficiency_of_an_ideal_solar_cell_0.5_μm_thick_by_direct_absorption_percent": 0.0}, "structure": {"cell": {"a": 6.891, "b": 5.841, "c": 8.665, "beta": 111.12}, "sites": [["Bi", "2e", 0.2227, 0.25, 0.1532], ["B", "2e", 0.4234, 0.25, 0.8118], ["B", "2e", 0.751, 0.25, 0.5477], ["H", "2e", 0.929, 0.25, 0.3451], ["F", "2a", 0, 0, 0], ["F", "2e", 0.2652, 0.25, 0.8819], ["F", "2e", 0.3417, 0.25, 0.6447], ["F", "2e", 0.5785, 0.25, 0.4028], ["F", "2e", 0.9329, 0.25, 0.5097], ["F", "2e", 0.9212, 0.25, 0.23], ["F", "4f", 0.2469, 0.5546, 0.3573], ["F", "4f", 0.4497, 0.555, 0.1269]], "relaxed_in": "r²SCAN+rVV10", "starting_structure": "a guess, made by putting other elements into another crystal's structure, and relaxing or resizing it with learned potentials"}, "ground_state": {"method": "r²SCAN+rVV10", "program": "dft", "energy_above_hull_meV_per_atom": 0, "magnetic_order": "none"}, "notes_on_the_results": {"notes": ["Every transition is moved up by 0.95 eV, which without the coupling would make the least direct gap 7.69 eV, as in HSE06. The coupling narrows r²SCAN's least direct gap by 1.74 eV, to 5.00 eV, which the shift makes 5.95 eV. It narrows r²SCAN's band gap by 1.76 eV, and the same change turns the 7.69 eV in HSE06 into 5.93 eV.", "All polarisations reach 1 per μm together, at 5.95 eV.", "Up to 13 eV, the mean ε₂, smoothed by 0.1 eV, has peaks of 1.3 at 6.1 eV, 1.0 at 7.3 eV, 2.4 at 9.1 eV and 1.2 at 11.1 eV.", "Without the coupling, by the same functional and shift, absorption would reach 1 per μm at 7.69 eV, which is at its band gap of 7.69 eV; the spread between polarisations would be 0.21 eV; the index at 589 nm would be 1.51; the Abbe number would be 65.5; a film's efficiency would be 0.0%."]}, "run_times": {"this_property": ["r²SCAN single point (28 atoms, 36 k-points): 18 s on 4 vCPUs (Intel Xeon).", "r²SCAN single point (28 atoms, 144 k-points): 19 s on 16 vCPUs (Intel Xeon).", "r²SCAN single point with band energies, 2 runs (28 atoms, 36 k-points): 13 s (bands at 29 k-points) and 16 s (bands at 77 k-points) on 16 vCPUs (Intel Xeon).", "HSE06 single point with band energies (28 atoms, 24 k-points, bands at 5 k-points): 33 s on 16 vCPUs (Intel Xeon).", "r²SCAN+SOC single point with band energies (28 atoms, 36 k-points, with a search for the band edges over many further k-points): 31 s on 16 vCPUs (Intel Xeon).", "r²SCAN+SOC single point with independent-particle optics (28 atoms, 96 k-points, 768-point k-mesh for the optics, 354 bands): 28 min on 16 vCPUs (Intel Xeon).", "r²SCAN single point with independent-particle optics, 2 runs (28 atoms, 177 bands): 25 s (60 k-points, 30-point k-mesh for the optics, k·p interpolation between the k-points) and 4.7 min (96 k-points, 768-point k-mesh for the optics) on 16 vCPUs (Intel Xeon).", "Together these used 9.3 vCPU-hours."]}}